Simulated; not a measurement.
{"formula": "NiTi3Sb2(PO4)6", "space_group": "R3", "property": "relaxed structure and formation energy", "method": {"name": "r²SCAN+U (U = 2.4 eV on Ni and 1.4 eV on Ti)", "program": "dft", "known_error": "On oxides and halides with a U in our tests, it missed measured formation enthalpies by 0.03 eV per atom and volumes by 1% on average. Its competing phases and elements may have used any of our builds. Put on one zero, their energies agreed within 0.13 meV per atom in nine of ten, but about one magnetic run in fifty ended in another state."}, "notes": ["DFT took every step of the relaxation. No distortion of lower symmetry was looked for, except any that an order of spins or orbitals brings, so the crystal may be unstable against one.", "The values with spin–orbit coupling rest on a further run, with no atom moved and the spins started along c. All the others leave it out.", "The hull is built from a list of measured and predicted phases of these elements, in the same method. Most of those were relaxed by a learned potential and then loosely by DFT, which in a few left the potential's cell as it was.", "The energies of the metals with a U, and of O₂, F₂ and Cl₂, each have a shift that is fitted to measured formation enthalpies.", "A label such as Ti1 counts that element's sites, in the structure's order.", "The formation energy is relative to Ni's fitted energy, Ti's fitted energy, rhombohedral Sb, black P (measured enthalpies usually start from red P or else from white P, which lies higher) and O₂'s fitted energy.", "In our tests on oxides, the gap in r²SCAN with a U missed measured ones by 0.5 eV on average, and was about as often too wide as too narrow.", "r²SCAN+U can choose the wrong magnetic order, or give one to a crystal that really has none."], "caution": "Some of these results are doubtful; see the notes after them.", "values": {"formation_energy_eV_per_atom": -2.466, "energy_above_hull_meV_per_atom": 62, "band_gap_eV": 0.92, "gap_is_direct": false, "least_direct_gap_eV": 0.94, "density_g_per_cm3": 3.54, "volume_Å3_per_atom": 13.23, "magnetic_order": "ferromagnetic", "kind_of_order_is_decided_in_this_method": false, "net_moment_μB_per_formula_unit": 4.0, "formation_energy_with_spin_orbit_eV_per_atom": -2.464, "band_gap_with_spin_orbit_eV": 0.91, "dimensions_of_bonding": 3, "is_polar": true, "nearest_neighbours_Å": {"P–O": 1.51, "Ti–O": 1.92, "Ni–O": 1.95, "Sb–O": 2.01}, "neighbours": {"Ni": "6 O (3 at 1.95 and 3 at 2.18 Å) [NiO₆ octahedron, uneven bonds, angles 73 to 101°]", "Ti1": "6 O (3 at 2.06 and 3 at 2.07 Å) [TiO₆ octahedron, angles 83 to 95°]", "Ti2": "6 O (3 at 1.92 and 3 at 2.17 Å) [TiO₆ octahedron, uneven bonds, angles 73 to 100°]", "Ti3": "6 O (3 at 1.92 and 3 at 1.98 Å) [TiO₆ octahedron]", "Sb1": "3 O at 2.06 Å [distorted SbO₃ trigonal pyramid]", "Sb2": "3 O at 2.01 Å [SbO₃ trigonal pyramid]", "P1 and P2": "4 O at 1.51 to 1.61 Å", "O1, O2, O3, O5 and O6": "1 P at 1.51 to 1.54 Å and 1 Ti at 1.92 to 2.07 Å (P–O–Ti 140 to 153°)", "O4": "1 P at 1.51 Å and 1 Ni at 1.95 Å (P–O–Ni 131°)", "O7": "1 P at 1.61 Å, 1 Sb at 2.06 Å and 1 Ti at 2.17 Å", "O8": "1 P at 1.60 Å, 1 Sb at 2.01 Å and 1 Ni at 2.18 Å"}, "shortest_distances_of_other_pairs_Å": {"Ni–Sb": 2.94, "Ti–Sb": 3.01}, "lowest_mixture_of_other_formulas": [{"formula": "TiP2O7", "space_group": "P2_1/c", "share_of_atoms": 0.417, "formation_energy_eV_per_atom": -2.761, "structure_is_by_analogy": true}, {"formula": "NiTi2O2(PO4)2", "space_group": "P2_1/c", "share_of_atoms": 0.312, "formation_energy_eV_per_atom": -2.706, "structure_is_from": "the Materials Project"}, {"formula": "SbPO4", "space_group": "P2_1/m", "share_of_atoms": 0.222, "formation_energy_eV_per_atom": -2.124, "structure_is_from": "the Materials Project"}, {"formula": "Ni3(PO4)2", "space_group": "P2_1/c", "share_of_atoms": 0.03, "formation_energy_eV_per_atom": -1.996, "structure_is_from": "the Materials Project"}, {"formula": "Sb", "share_of_atoms": 0.018}], "energy_above_that_mixture_meV_per_atom": 62}, "structure": {"cell": {"a": 8.428, "c": 23.224}, "sites": [["Ni", "3a", 0, 0, 0.009], ["Ti", "3a", 0, 0, 0.1996], ["Ti", "3a", 0, 0, 0.5024], ["Ti", "3a", 0, 0, 0.6988], ["Sb", "3a", 0, 0, 0.3729], ["Sb", "3a", 0, 0, 0.8825], ["P", "9b", 0.0024, 0.2902, 0.0947], ["P", "9b", 0.0431, 0.6667, 0.2635], ["O", "9b", 0.0265, 0.8127, 0.5406], ["O", "9b", -0.0182, 0.8055, 0.2569], ["O", "9b", 0.0568, 0.2089, 0.746], ["O", "9b", 0.0859, 0.2358, 0.0466], ["O", "9b", 0.1307, 0.4513, 0.8195], ["O", "9b", 0.1683, 0.7097, 0.3152], ["O", "9b", 0.1439, 0.5068, 0.1009], ["O", "9b", 0.1971, 0.7304, 0.6071]], "relaxed_in": "r²SCAN+U (U = 2.4 eV on Ni and 1.4 eV on Ti)", "before_relaxation": {"source": "a calculated one from the Alexandria database", "space_group": "R3", "cell": {"a": 8.687, "c": 22.308}, "sites": [["Ni", "3a", 0, 0, 0], ["Ti", "3a", 0, 0, 0.1996], ["Ti", "3a", 0, 0, 0.5002], ["Ti", "3a", 0, 0, 0.7018], ["Sb", "3a", 0, 0, 0.3628], ["Sb", "3a", 0, 0, 0.8638], ["P", "9b", 0.0016, 0.2898, 0.0945], ["P", "9b", 0.0419, 0.6672, 0.2635], ["O", "9b", 0.01, 0.8119, 0.5395], ["O", "9b", 0.0122, 0.8273, 0.2609], ["O", "9b", 0.027, 0.1926, 0.7604], ["O", "9b", 0.0376, 0.2201, 0.0375], ["O", "9b", 0.1401, 0.472, 0.8195], ["O", "9b", 0.1421, 0.6745, 0.3206], ["O", "9b", 0.1656, 0.4917, 0.0989], ["O", "9b", 0.177, 0.6983, 0.5957]]}}, "notes_on_the_results": {"notes": ["The lowest orders that were compared lie within 1 meV per magnetic atom of each other, so in this method the crystal would order only below about 10 K, if at all, unless other pairs of spins couple more strongly.", "The crystal's relaxation moved far from the starting structure.", "Through its 6 O, Ni shares a face with 1 Sb, and corners with 6 P. Through their 6 O, Ti1 and Ti3 each share corners with 6 P. Through its 6 O, Ti2 shares a face with 1 Sb, and corners with 6 P. Through its 3 O, Sb1 shares a face with 1 Ti, and corners with 3 P. Through its 3 O, Sb2 shares a face with 1 Ni, and corners with 3 P. Through its 4 O, each P shares corners with 1 Ni, 3 Ti and 1 Sb.", "Started from a learned potential's guess instead, DFT ends with 28 of the 36 atoms over 0.15 Å from the places that are given, by up to 0.92 Å for Sb, in a cell that is strained by up to 3%, and with other spins. That is 165 meV higher for all 36 atoms together, though on another k-mesh.", "No other structure of this formula was found to lie lower.", "The magnetic order is undecided, since the lowest states are too close to rank with confidence.", "Occupations of the d shells' natural orbitals, out of 1 for each spin, with U = 2.4 eV on Ni and 1.4 eV on Ti: Ni, majority 1.00 × 3, 0.99 × 2 and minority 1.00 × 3, 0.12 × 2; Ti1, majority 0.98, 0.19 × 2, 0.09 × 2 and minority 0.18 × 2, 0.08 × 2, 0.06; Ti2, majority 0.97, 0.20 × 2, 0.11 × 2 and minority 0.19 × 2, 0.10 × 2, 0.07; Ti3, majority 0.26 × 2, 0.18, 0.16 × 2 and minority 0.26 × 2, 0.17, 0.16 × 2.", "The electrons with a U may settle in several states, and this is the lowest that a search found in this cell.", "The band gap is indirect, from the zone-boundary point k = (0, 0, 1.5) to a point near k = (0.04, 0.25, 0.27). Both edges of the gap belong to the majority spin. The least direct gap within one spin lies at a point near k = (0.03, 0.23, 0.25). Here k is in the reciprocal axes of the conventional cell."]}, "run_times": {"relaxation_and_ground_state": ["The learned potential PET-OMat, first guess at the structure, which DFT may not use (36 atoms): 19 s on 4 vCPUs (AMD EPYC).", "r²SCAN+U single point (36 atoms, 25 k-points, spin-polarised): 49 s on 16 vCPUs (AMD EPYC).", "r²SCAN+U search for the lowest filling of the orbitals, 3 runs (36 atoms, 9 k-points, spin-polarised, light settings): 62 s to 19 min each on 4 vCPUs (AMD EPYC), summing to 36 min.", "r²SCAN+U search for the lowest filling of the orbitals, 2 runs (36 atoms, 8 k-points, spin-polarised, light settings): 26 s to 3.5 min each on 16 vCPUs (AMD EPYC).", "r²SCAN+U single point, 59 runs: from 11 s (36 atoms, 50 k-points, light settings) to 4.1 min (72 atoms, 54 k-points, spin-polarised) on 16 vCPUs (AMD EPYC), summing to 64 min.", "r²SCAN+U single point, 2 runs (36 atoms, 16 k-points, spin-polarised, light settings): 29 to 44 s each on 4 vCPUs (AMD EPYC).", "r²SCAN+U relaxation, 6 runs (36 atoms): from 38 s (50 k-points, spin-polarised, 3 steps) to 4.5 min (50 k-points, spin-polarised, 16 steps) on 16 vCPUs (AMD EPYC), summing to 12 min.", "r²SCAN+U single point with band energies, 3 runs (36 atoms, spin-polarised): from 26 s (3×3×3 k-mesh, bands at 16 k-points) to 1.7 min (108 k-points, bands at 70 k-points) on 16 vCPUs (AMD EPYC), summing to 3.2 min.", "r²SCAN+U+SOC single point with band energies (36 atoms, 3×3×3 k-mesh, bands at 16 k-points): 56 s on 16 vCPUs (AMD EPYC).", "Together these used 25 vCPU-hours."]}}